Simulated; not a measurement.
{"formula": "CuGaP2Cl4", "space_group": "Ccce", "property": "one free layer's structure and bands, and the energy to peel it off the crystal", "method": {"name": "r²SCAN+rVV10, with HSE06 for the gap that is marked so", "program": "dft", "known_error": "In our tests its exfoliation energies lay within the wide scatter of measurements for three crystals and 35% under the one measurement for a fourth, the gaps of 11 monolayers were on average a fifth narrower than tunnelling spectra give on a substrate (which itself narrows them), and the ionisation energies of three dichalcogenides were within 0.15 eV of the usual values on a substrate, so that with the narrow gaps their affinities came out 0.4 to 0.6 eV too large, while wide-gap BN's ionisation energy was 1.5 eV too small. Those tests were all without HSE06."}, "notes": ["Energies are for each Å² that the layer has in the crystal.", "Here k is in the reciprocal vectors of the layer's cell.", "The layer's values leave out spin–orbit coupling.", "The layer was relaxed with about 14 Å of vacuum between its images, keeping its symmetry, and wasn't tested for distortions or unstable vibrations.", "The space group and the ground state are the bulk crystal's, as are the sizes of the errors in the later notes, though their warnings about the method hold for the layer too.", "The remaining notes are on the crystal's structure and ground state.", "r²SCAN binds monovalent Cu in halides too weakly against divalent Cu and the metal, by 0.3 to 0.5 eV for each Cu atom in our tests against measurement. So it makes the real CuCl, CuBr and CuI unstable, and halides with less Cu too stable.", "r²SCAN+rVV10 puts Cu's and Ag's filled d levels too high, so such a compound's gap is typically 1 to 2 eV too narrow, and can close."], "caution": "Some of these results are doubtful; see the notes after them.", "structure": {"free_layer": {"layer_group_in_its_standard_setting": "c222", "cell": {"a": 7.415, "b": 7.415, "gamma": 100.56}, "columns": ["element", "x", "y", "height_Å"], "atoms": [["Cu", 0.2262, 0.7738, 0.0], ["Cu", 0.7738, 0.2262, 0.0], ["Ga", 0.5, 0.0, -2.728], ["Ga", 0.0, 0.5, 2.728], ["P", 0.0284, 0.1493, -0.853], ["P", 0.9716, 0.8507, -0.853], ["P", 0.1493, 0.0284, 0.853], ["P", 0.8507, 0.9716, 0.853], ["Cl", 0.2482, 0.9857, -3.783], ["Cl", 0.7518, 0.0143, -3.783], ["Cl", 0.4746, 0.7578, -1.325], ["Cl", 0.5254, 0.2422, -1.325], ["Cl", 0.2422, 0.5254, 1.325], ["Cl", 0.7578, 0.4746, 1.325], ["Cl", 0.0143, 0.7517, 3.783], ["Cl", 0.9857, 0.2483, 3.783]], "relaxed_in": "r²SCAN+rVV10"}, "bulk_crystal": {"origin_choice": 2, "cell": {"a": 10.989, "b": 11.326, "c": 12.477}, "sites": [["Cu", "8f", 0, 0.0205, 0.25], ["Ga", "8h", 0.25, 0, 0.0672], ["P", "16i", 0.0768, 0.1887, 0.3181], ["Cl", "16i", 0.1358, 0.1136, 0.9729], ["Cl", "16i", 0.1378, 0.1108, 0.677]], "relaxed_in": "r²SCAN+rVV10", "starting_structure": "a measured one from the Crystallography Open Database"}}, "values": {"exfoliation_energy_meV_per_Å2": null, "layer_band_gap_eV": null, "layer_spacing_in_the_crystal_Å": 6.24, "shortest_contact_between_layers_Å": 3.5}, "ground_state": {"method": "r²SCAN+rVV10", "program": "dft", "energy_above_hull_meV_per_atom": 9, "magnetic_order": "none"}, "notes_on_the_results": {"notes": ["The state of the free layer is in doubt, since its cell was still changing at our limit on its steps. So the relaxed layer's figures are unreliable, and none is given as a value. Its structure is given as its runs left it.", "The layer's gap comes out indirect, with its valence top at a point near k = (0.16, 0.16) and its conduction bottom at k = (0.5, −0.5), but by under 0.1 eV, too little for the method to settle.", "In HSE06, by the DFT code, at the same positions and without spin–orbit coupling, the layer's gap is 4.14 eV, indirect by 0.10 eV. The crystal's gap in HSE06 is 4.19 eV.", "The shortest contact between the crystal's layers is Cu–Cl, which may be partly a chemical bond, unlike those in the van der Waals crystals of our tests."]}, "run_times": {"this_property": ["r²SCAN+rVV10 single point, 5 runs (32 atoms, 3×3×3 k-mesh): 9 to 15 s each on 16 vCPUs (AMD EPYC), summing to 63 s.", "r²SCAN+rVV10 single point, 2 runs (16 atoms, 9 k-points, cell with vacuum): 22 to 32 s each on 4 vCPUs (AMD EPYC).", "r²SCAN+rVV10 relaxation in a fixed cell, 11 runs (16 atoms, 9 k-points, cell with vacuum): from 13 s to 26 s (both of those: 6 steps) on 16 vCPUs (AMD EPYC), summing to 2.8 min.", "r²SCAN+rVV10 single point with band energies, 2 runs (16 atoms, 9 k-points, cell with vacuum): 14 s (bands at 16 k-points) and 21 s (bands at 42 k-points) on 16 vCPUs (AMD EPYC).", "HSE06 single point with band energies, 2 runs: 30 s (16 atoms, 9 k-points, bands at 2 k-points, cell with vacuum) and 32 s (32 atoms, 8 k-points, bands at 4 k-points) on 32 vCPUs (AMD EPYC).", "Together these used 1.8 vCPU-hours."]}}